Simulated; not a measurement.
{"material": "Im-3m K(110) on Fm-3m TiC(100)", "family": "joints between two conductors", "design": {"substrate": "TiC", "film": "K", "fit": 1}, "method": "One abrupt interface between two stoichiometric slabs in vacuum, at 0 K, with the film strained to the substrate. Indices are on the axes of each space group's standard setting. Each crystal was relaxed beforehand in r²SCAN+rVV10 in VASP. The learned potential PET-MAD ranked its faces and endings, and with D3 chose the arrangement, and but for magnetic metals and some other magnets set the film's thinning and inner displacements and each slab's far face, which DFT holds as they are. r²SCAN+rVV10 in our DFT code (PAW, 480 eV, dipole correction) relaxed up to 6 Å on each side of the interface, and the same atoms of each slab alone, for up to three pairs of endings. The values are those of the pair with the highest work of separation less the cost of its two cuts, which is the potential's less what the bare slabs gain in DFT.", "check_against_measurements": {"summary": "The works were compared with published values for 30 pairs. The 6 pairs of solid elements, whose values rest on estimated surface energies, were 0.27 J/m² off (root mean square), but the 24 of a metal on a carbide, nitride or boride, mostly measured as liquid drops and then raised by 28% (the median by which the solid metals' calculated surface energies exceed their liquids' measured surface tensions), were 1.3 J/m² too high on average, and their differences hardly beat predicting none (1.15 against 1.26 J/m²). The work functions of 41 faces, nearly all of elements, were 0.31 eV off, and 0.11 eV too low on average. Works between other compounds, and the distance, are unchecked. About a fifth of the library was added after this comparison: most of its magnets, ordered alloys and semimetals, every crystal of over 24 atoms, and those with Pr, Nd or a noble gas.", "properties": {"work of separation": {"bar": "missed, with an error in a change of 1.18 J/m², against a bar of 0.45 and 1.44 for predicting no change", "least_change_taken_as_resolved": "1.45 J/m²"}, "contact potential": {"bar": "missed, with an error in a change of 0.41 eV, against a bar of 0.30 and 0.82 for predicting no change", "least_change_taken_as_resolved": "0.45 eV"}}}, "warnings": ["Nothing tests how far the two crystals would react in time, or whether this interface could be grown. Other faces, endings or oxygen contents can give very different values."], "substrate": {"formula": "TiC", "space_group": "Fm-3m", "lattice_lengths_A": [4.326, 4.326, 4.326], "face": "(100)", "cells_in_the_ending": 1, "outer_planes_before_relaxing": "TiC, TiC at 2.2 Å", "on_the_relaxed_bare_face": "each element's outermost atom lies at a depth of 0.0 Å for C and 0.1 Å for Ti", "bare_work_function_eV": 4.63}, "film": {"formula": "K", "space_group": "Im-3m", "lattice_lengths_A": [5.304, 5.304, 5.304], "face": "(110)", "cells_in_the_ending": 1, "outer_planes_before_relaxing": "K, K at 3.8 Å", "note": "The lattice lengths are the unstrained crystal's, and the bare levels the strained film's.", "bare_work_function_eV": 2.48}, "fit": "5 cells of K(110) on 10 of TiC(100), with [1-1-3] along [010], in 93.6 Å² and 140 atoms; the film is strained by −1.4% and −4.6% in the plane and +0.8% along its normal", "values": {"work_of_separation_J_per_m2": 0.87, "shortest_distance_across_A": 2.9, "contact_potential_eV": -2.14}, "standard_errors": {}, "definitions": {"work_of_separation_J_per_m2": "The energy to part the interface into two relaxed slabs, with the film still strained.", "shortest_distance_across_A": "The shortest distance between an atom of the substrate and one of the film.", "contact_potential_eV": "The film's work function less the substrate's, on the bare faces that join."}, "search": ["the learned potential PET-MAD, with D3's dispersion, relaxed 32 placings, and has a work of separation of 0.83 J/m² for this one", "TiC ends, before relaxing and in one cell of its face, in TiC, TiC at 2.2 Å"], "other_endings": [], "bonding": "shortest distance across 2.90 Å (K–C, the film's atom first); contacts within 1.17 times their covalent radii and 0.7 Å of both atoms' shortest: K–C 4.3 per nm² at 2.90–3.08 Å, K–Ti 5.3 per nm² at 3.00–3.55 Å", "structure": {"cell_A": [[-6.118, 6.118, 0.0], [-9.177, -6.118, 0.0], [0.0, 0.0, 38.4]], "symbols": "Ti C Ti C Ti C Ti C Ti C Ti C Ti C Ti C Ti C Ti C Ti C Ti C Ti C Ti C Ti C Ti C Ti C Ti C Ti C Ti C Ti C Ti C Ti C Ti C Ti C Ti C Ti C Ti C Ti C Ti C Ti C Ti C Ti C Ti C Ti C Ti C Ti C Ti C Ti C Ti C Ti C Ti C Ti C Ti C Ti C Ti C Ti C Ti C Ti C Ti C Ti C Ti C Ti C Ti C Ti C Ti C Ti C Ti C Ti C Ti C K K K K K K K K K K K K K K K K K K K K", "substrate_atoms": 120, "positions_from_the_learned_potential_A": [[-10.71, 1.53, 6.88], [-12.24, 0.0, 6.78], [-12.24, 0.0, 8.97], [-10.71, 1.53, 8.95], [-10.71, 1.53, 11.11], [-12.24, -0.0, 11.11], [-12.24, 0.0, 13.26], [-10.71, 1.53, 13.28], [-10.71, 1.53, 15.4], [-12.23, -0.0, 15.43], [-12.23, -0.01, 17.47], [-10.71, 1.53, 17.67], [-7.65, -1.53, 6.88], [-9.18, -3.06, 6.78], [-9.18, -3.06, 8.97], [-7.65, -1.53, 8.95], [-7.65, -1.53, 11.11], [-9.18, -3.06, 11.11], [-9.18, -3.06, 13.27], [-7.65, -1.53, 13.28], [-7.64, -1.53, 15.41], [-9.17, -3.06, 15.44], [-9.18, -3.06, 17.49], [-7.65, -1.52, 17.67], [-7.65, 1.53, 6.88], [-9.18, 0.0, 6.78], [-9.18, 0.0, 8.97], [-7.65, 1.53, 8.95], [-7.65, 1.53, 11.11], [-9.18, -0.0, 11.11], [-9.18, 0.0, 13.26], [-7.65, 1.53, 13.28], [-7.65, 1.53, 15.4], [-9.18, -0.0, 15.42], [-9.17, 0.0, 17.43], [-7.65, 1.53, 17.63], [-7.65, 4.59, 6.88], [-9.18, 3.06, 6.78], [-9.18, 3.06, 8.97], [-7.65, 4.59, 8.95], [-7.65, 4.59, 11.11], [-9.18, 3.06, 11.11], [-9.18, 3.06, 13.27], [-7.65, 4.59, 13.28], [-7.65, 4.59, 15.41], [-9.18, 3.06, 15.44], [-9.18, 3.05, 17.48], [-7.65, 4.58, 17.65], [-4.59, -1.53, 6.88], [-6.12, -3.06, 6.78], [-6.12, -3.06, 8.97], [-4.59, -1.53, 8.95], [-4.59, -1.53, 11.11], [-6.12, -3.06, 11.11], [-6.12, -3.06, 13.26], [-4.59, -1.53, 13.28], [-4.59, -1.53, 15.4], [-6.12, -3.06, 15.44], [-6.12, -3.06, 17.47], [-4.59, -1.53, 17.64], [-4.59, 1.53, 6.88], [-6.12, 0.0, 6.78], [-6.12, 0.0, 8.97], [-4.59, 1.53, 8.95], [-4.59, 1.53, 11.11], [-6.12, -0.0, 11.11], [-6.12, 0.0, 13.27], [-4.59, 1.53, 13.28], [-4.58, 1.52, 15.4], [-6.12, -0.0, 15.43], [-6.12, 0.0, 17.48], [-4.58, 1.53, 17.66], [-4.59, 4.59, 6.88], [-6.12, 3.06, 6.78], [-6.12, 3.06, 8.97], [-4.59, 4.59, 8.95], [-13.77, -1.53, 11.11], [-6.12, 3.06, 11.11], [-6.12, 3.06, 13.26], [-4.59, 4.59, 13.28], [-13.77, -1.52, 15.4], [-6.12, 3.05, 15.42], [-6.11, 3.05, 17.44], [-4.6, 4.59, 17.66], [-1.53, 1.53, 6.88], [-3.06, 0.0, 6.78], [-3.06, 0.0, 8.97], [-1.53, 1.53, 8.95], [-10.71, -4.59, 11.11], [-3.06, -0.0, 11.11], [-3.06, 0.0, 13.27], [-1.53, 1.53, 13.28], [-10.7, -4.59, 15.41], [-3.06, -0.0, 15.44], [-3.06, -0.01, 17.48], [-10.71, -4.58, 17.65], [-10.71, -1.53, 6.88], [-3.06, 3.06, 6.78], [-12.24, -3.06, 8.97], [-10.71, -1.53, 8.95], [-10.71, -1.53, 11.11], [-3.06, 3.06, 11.11], [-12.24, -3.06, 13.26], [-10.71, -1.53, 13.28], [-10.7, -1.53, 15.4], [-3.06, 3.06, 15.43], [-12.24, -3.05, 17.45], [-10.7, -1.53, 17.63], [-7.65, -4.59, 6.88], [-0.0, 0.0, 6.78], [-9.18, -6.12, 8.97], [-7.65, -4.59, 8.95], [-7.65, -4.59, 11.11], [-6.12, 6.12, 11.11], [-0.0, 0.0, 13.27], [-7.65, -4.59, 13.28], [-7.65, -4.59, 15.4], [-6.12, 6.11, 15.44], [-6.12, 6.11, 17.48], [-7.65, -4.59, 17.64], [-8.55, -2.63, 31.62], [-9.47, -0.18, 27.85], [-8.56, -2.61, 24.11], [-9.23, -0.1, 20.38], [-1.82, -0.18, 31.62], [-2.74, 2.26, 27.85], [-1.8, -0.19, 24.11], [-2.49, 2.24, 20.44], [-10.38, 2.26, 31.62], [-5.19, -1.41, 27.85], [-10.36, 2.24, 24.11], [-4.85, -1.46, 20.46], [-12.83, -1.41, 31.62], [-7.63, -5.08, 27.85], [-12.84, -1.39, 24.04], [-7.44, -4.81, 20.45], [-6.1, 1.04, 31.62], [-7.02, 3.49, 27.85], [-6.07, 1.03, 24.02], [-6.75, 3.7, 20.4]], "relaxed_positions_A": [[-10.71, 1.53, 6.88], [-12.24, 0.0, 6.78], [-12.24, 0.0, 8.97], [-10.71, 1.53, 8.95], [-10.71, 1.53, 11.11], [-12.24, -0.0, 11.11], [-12.24, 0.0, 13.26], [-10.71, 1.53, 13.28], [-10.71, 1.53, 15.39], [-12.24, 0.0, 15.45], [-12.23, -0.01, 17.49], [-10.71, 1.52, 17.67], [-7.65, -1.53, 6.88], [-9.18, -3.06, 6.78], [-9.18, -3.06, 8.97], [-7.65, -1.53, 8.95], [-7.65, -1.53, 11.11], [-9.18, -3.06, 11.11], [-9.18, -3.06, 13.26], [-7.65, -1.53, 13.29], [-7.65, -1.53, 15.39], [-9.18, -3.06, 15.45], [-9.18, -3.05, 17.51], [-7.65, -1.52, 17.67], [-7.65, 1.53, 6.88], [-9.18, 0.0, 6.78], [-9.18, 0.0, 8.97], [-7.65, 1.53, 8.95], [-7.65, 1.53, 11.11], [-9.18, -0.0, 11.11], [-9.18, 0.0, 13.25], [-7.65, 1.53, 13.28], [-7.65, 1.53, 15.39], [-9.18, 0.0, 15.43], [-9.18, 0.0, 17.44], [-7.65, 1.53, 17.65], [-7.65, 4.59, 6.88], [-9.18, 3.06, 6.78], [-9.18, 3.06, 8.97], [-7.65, 4.59, 8.95], [-7.65, 4.59, 11.11], [-9.18, 3.06, 11.11], [-9.18, 3.06, 13.26], [-7.65, 4.59, 13.29], [-7.65, 4.59, 15.4], [-9.18, 3.06, 15.45], [-9.18, 3.05, 17.5], [-7.65, 4.58, 17.66], [-4.59, -1.53, 6.88], [-6.12, -3.06, 6.78], [-6.12, -3.06, 8.97], [-4.59, -1.53, 8.95], [-4.59, -1.53, 11.11], [-6.12, -3.06, 11.11], [-6.12, -3.06, 13.26], [-4.59, -1.53, 13.28], [-4.59, -1.53, 15.41], [-6.12, -3.06, 15.45], [-6.12, -3.06, 17.49], [-4.59, -1.53, 17.65], [-4.59, 1.53, 6.88], [-6.12, 0.0, 6.78], [-6.12, 0.0, 8.97], [-4.59, 1.53, 8.95], [-4.59, 1.53, 11.11], [-6.12, -0.0, 11.11], [-6.12, -0.0, 13.26], [-4.59, 1.53, 13.28], [-4.59, 1.53, 15.39], [-6.12, 0.0, 15.45], [-6.12, 0.01, 17.5], [-4.58, 1.53, 17.66], [-4.59, 4.59, 6.88], [-6.12, 3.06, 6.78], [-6.12, 3.06, 8.97], [-4.59, 4.59, 8.95], [-13.77, -1.53, 11.11], [-6.12, 3.06, 11.11], [-6.12, 3.06, 13.26], [-4.59, 4.59, 13.28], [-13.77, -1.52, 15.39], [-6.12, 3.06, 15.44], [-6.11, 3.05, 17.46], [-4.59, 4.59, 17.66], [-1.53, 1.53, 6.88], [-3.06, 0.0, 6.78], [-3.06, 0.0, 8.97], [-1.53, 1.53, 8.95], [-10.71, -4.59, 11.11], [-3.06, -0.0, 11.11], [-3.06, 0.0, 13.26], [-1.53, 1.53, 13.29], [-10.7, -4.59, 15.4], [-3.06, 0.0, 15.45], [-3.06, -0.0, 17.5], [-10.71, -4.58, 17.66], [-10.71, -1.53, 6.88], [-3.06, 3.06, 6.78], [-12.24, -3.06, 8.97], [-10.71, -1.53, 8.95], [-10.71, -1.53, 11.11], [-3.06, 3.06, 11.11], [-12.24, -3.06, 13.26], [-10.71, -1.53, 13.28], [-10.71, -1.53, 15.39], [-3.06, 3.06, 15.44], [-12.24, -3.05, 17.47], [-10.7, -1.53, 17.65], [-7.65, -4.59, 6.88], [-0.0, 0.0, 6.78], [-9.18, -6.12, 8.97], [-7.65, -4.59, 8.95], [-7.65, -4.59, 11.11], [-6.12, 6.12, 11.11], [-0.0, 0.0, 13.26], [-7.65, -4.59, 13.28], [-7.65, -4.59, 15.41], [-6.12, 6.12, 15.45], [-6.12, 6.12, 17.5], [-7.65, -4.59, 17.65], [-8.54, -2.63, 31.82], [-9.46, -0.18, 28.04], [-8.53, -2.61, 24.25], [-9.25, -0.12, 20.44], [-1.81, -0.18, 31.82], [-2.73, 2.26, 28.04], [-1.79, -0.18, 24.26], [-2.51, 2.24, 20.48], [-10.38, 2.26, 31.82], [-5.18, -1.41, 28.04], [-10.34, 2.26, 24.25], [-4.92, -1.4, 20.53], [-12.82, -1.41, 31.82], [-7.62, -5.08, 28.04], [-12.8, -1.4, 24.21], [-7.42, -4.89, 20.53], [-6.09, 1.04, 31.82], [-7.01, 3.49, 28.04], [-6.07, 1.05, 24.21], [-6.78, 3.67, 20.47]], "largest_force_eV_per_A": 0.022}, "run_times": ["structure search with the learned potential PET-MAD and D3 (140 atoms): 117 s on 16 vCPUs (AMD EPYC).", "r²SCAN+rVV10 relaxation of a slab in our DFT code, 2 runs (20 to 140 atoms): 47 to 856 s each on 16 vCPUs (AMD EPYC).", "r²SCAN+rVV10 single point of a slab in our DFT code, 2 runs (20 to 140 atoms): 35 to 1,264 s each on 16 vCPUs (AMD EPYC).", "r²SCAN+rVV10 relaxation of a slab in our DFT code (120 atoms): 88 s on 16 vCPUs (AMD EPYC).", "r²SCAN+rVV10 single point of a slab in our DFT code (120 atoms): 135 s on 16 vCPUs (AMD EPYC)."]}